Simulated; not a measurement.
{"formula": "CsTl2InF6", "space_group": "R-3m", "property": "Bader charges", "method": {"name": "r²SCAN, with Bader's analysis of the density", "program": "our DFT code", "known_error": "In our tests on over 100 crystals, our DFT code's and VASP's mean charges of an element differed by 0.01 e in the median, and by about 0.3 e at most, in perchlorates, where our DFT code's match a calculation with all the electrons."}, "notes": ["A Bader charge is not an oxidation state: in a salt it's usually smaller, and in an alloy it also counts how the atoms share the space.", "Our own script averages the atoms' charges, and gives any maximum of the density on a bond between two like atoms of a non-metal or metalloid to those atoms.", "The values leave out spin–orbit coupling.", "The remaining notes are on the crystal's structure and ground state.", "Without spin–orbit coupling, the gap in r²SCAN of a halide of Tl or Pb is typically about 10% too narrow.", "With spin–orbit coupling a gap in r²SCAN is usually too narrow, so it needn't be nearer the real one than the gap without."], "structure": {"cell": {"a": 6.25, "c": 20.644}, "sites": [["Cs", "3a", 0, 0, 0], ["Tl", "6c", 0, 0, 0.204], ["In", "3b", 0, 0, 0.5], ["F", "18h", 0.1626, 0.8374, 0.5542]], "relaxed_in": "r²SCAN", "starting_structure": "a calculated one from the Alexandria database"}, "values": {"mean_charges_e": {"Cs": 0.93, "Tl": 0.85, "In": 2.16, "F": -0.8}, "mean_basin_volumes_Å3": {"Cs": 36.8, "Tl": 30.6, "In": 11.1, "F": 15.9}}, "ground_state": {"method": "r²SCAN", "program": "our DFT code", "energy_above_hull_meV_per_atom": 14, "magnetic_order": "none"}, "notes_on_the_results": {"notes": ["The basins leave out 12% of the cell, where the density is under 0.001 electrons per bohr³."]}, "run_times": {"this_property": ["Our DFT code, r²SCAN single point with Bader charges (10 atoms, 196 k-points): 16 s on 4 vCPUs (Intel Xeon)."]}}